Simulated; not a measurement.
{"formula": "Sm2EuBeO5", "space_group": "P2_1/c", "property": "orbital make-up of the electronic states", "method": {"name": "r²SCAN, with Löwdin's projections of the states", "program": "our DFT code", "known_error": "In our tests on 61 crystals, our DFT code and VASP agreed within 0.05 eV on a centre and 1 point on a share nine times in ten, but another choice of orbitals often changes a share by 10 to 60% of itself, and typically moves a centre by 0.1 eV, or by 0.3 for an early metal's d and 0.7 for a metal's p."}, "notes": ["Our DFT code projects the states on free atoms' orbitals, made orthogonal by Löwdin's method, and our own script averages over energy, so counts and shares are approximate.", "A shell's centre is the mean energy of the middle 80% of its filled states, over all its element's atoms, and its marks are the means around their 10% and 90% points. Its count includes its share of the bonds, so a formally empty shell has one too.", "What a shell has below the lowest energy that is counted, as in the 2s bands of N, O and F, is left out, so its count can be short.", "Energies are from the valence-band top, and states are counted down to −12 eV. A shell may have gaps between its marks, so its centre is a mean and needn't be a level. Weight in a distant band can pull a mark far out, and the centre too.", "The shares of the highest filled and the lowest empty state are means over any states that are degenerate with them. Those within 0.3 eV can differ, since a flatter band nearby can outweigh that state.", "The rest of the states lies in shells that aren't named, such as most elements' outer s, or in no orbital, as between the atoms. Most metals' empty p shells aren't projected on, so their neighbours' counts and shares take in part of that weight.", "The d shells of Sm and Eu are wide enough to take in part of the neighbours' states, so their weight in the filled states can be too high.", "These states are calculated without spin–orbit coupling, which would split Eu 4f.", "The remaining notes are on the crystal's structure and ground state.", "Sm is calculated as trivalent, with its 4f electrons held in the core, so their moment and levels are left out. Its PAW file is pslibrary's, regenerated with an added f projector that was set by agreement with VASP.", "r²SCAN can make the volume of a compound of divalent Eu 5% too small. Sm's empty 4f level may really lie below the conduction band, and narrow the gap.", "r²SCAN puts europium's filled 4f states too high, so the real gap may be much wider than r²SCAN's.", "r²SCAN can choose the wrong magnetic order, or give one to a crystal that really has none."], "caution": "The crystal's structure or ground state is in some doubt; see the notes after the results.", "structure": {"cell": {"a": 7.189, "b": 6.499, "c": 9.44, "beta": 90.3}, "sites": [["Sm", "4e", 0.0233, 0.083, 0.1752], ["Sm", "4e", 0.2507, 0.5963, 0.0236], ["Eu", "4e", 0.4791, 0.0813, 0.1722], ["Be", "4e", 0.2462, 0.1919, 0.9], ["O", "4e", 0.0576, 0.1848, 0.4325], ["O", "4e", 0.2271, 0.6665, 0.7776], ["O", "4e", 0.2322, 0.133, 0.7258], ["O", "4e", 0.2326, 0.5223, 0.4901], ["O", "4e", 0.4394, 0.1937, 0.4334]], "relaxed_in": "r²SCAN", "starting_structure": "a measured one from the Crystallography Open Database"}, "values": {"filled_shells": {"Sm 5d": {"electrons_per_atom": 1.3, "centre_eV": -6.0, "lower_mark_eV": -7.5, "upper_mark_eV": -4.6}, "Eu 5d": {"electrons_per_atom": 0.9, "centre_eV": -5.66, "lower_mark_eV": -7.4, "upper_mark_eV": -3.1}, "Eu 4f": {"electrons_per_atom": 6.9, "centre_eV": -0.17, "lower_mark_eV": -0.3, "upper_mark_eV": 0.0}, "O 2p": {"electrons_per_atom": 4.9, "centre_eV": -5.48, "lower_mark_eV": -7.3, "upper_mark_eV": -4.2}}, "shares_within_0.3_eV_of_the_valence_band_top_percent": {"Eu 4f": 97, "O 2p": 1, "Eu 5d": 1, "Sm 5d": 1}, "shares_within_0.3_eV_of_the_conduction_band_bottom_percent": {"Sm 5d": 42, "Eu 5d": 33, "Eu 4f": 9, "O 2p": 6, "the rest": 9}, "shares_of_the_highest_filled_state_percent": {"Eu 4f": 97, "O 2p": 2, "the rest": 1}, "shares_of_the_lowest_empty_state_percent": {"Sm 5d": 40, "Eu 5d": 33, "Eu 4f": 12, "O 2p": 5, "the rest": 11}, "other_spins_edge_below_the_valence_band_top_eV": 3.66, "other_spins_edge_above_the_conduction_band_bottom_eV": 0.26, "top_and_bottom_have_opposite_spins": false}, "ground_state": {"method": "r²SCAN", "program": "our DFT code", "energy_above_hull_meV_per_atom": 0, "magnetic_order_without_the_4f_moments_of_Sm": "ferromagnetic", "kind_of_order_is_decided_in_this_method": false}, "notes_on_the_results": {"notes": ["The remaining notes are on the crystal's structure and ground state.", "The magnetic order is undecided, since the lowest states are too close to rank with confidence.", "The gap depends on the order: in r²SCAN and on the same k-points, another state, with opposed spins and no net moment, has a gap that is 0.11 eV wider."]}, "run_times": {"this_property": ["Our DFT code, r²SCAN single point with density of states (36 atoms, 60 k-points, 432-point k-mesh for the density of states, spin-polarised): 5.1 min on 16 vCPUs (AMD EPYC)."]}}